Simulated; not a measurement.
{"formula": "La8Si5Sb", "space_group": "I-4", "property": "electric field gradients and quadrupole couplings", "method": {"name": "r²SCAN", "program": "dft", "known_error": "In our tests on 74 crystals, 83 quadrupole couplings of various elements lay typically 10% from the measured ones, and within 25% four times in five, though small ones can be far off."}, "notes": ["The gradients are for atoms at rest. Vzz is the tensor's principal value of largest size. A coupling is the size of eQVzz/h, for the isotope's tabulated quadrupole moment Q (Stone, IAEA, INDC(NDS)-0833, 2021). A site's number counts its element's sites in the structure's order.", "Spin–orbit coupling is left out, which can move the gradients at and beside Sb. In our tests it moved some heavy elements' by next to nothing, and Bi's in Bi₂Se₃ by over half."], "caution": "Some of these results are doubtful; see the notes after them.", "structure": {"cell": {"a": 9.427, "c": 9.383}, "sites": [["La", "8g", 0.0657, 0.3134, 0.9373], ["La", "8g", 0.0695, 0.1723, 0.3115], ["Si", "2a", 0, 0, 0], ["Si", "8g", 0.1263, 0.2492, 0.6242], ["Sb", "2c", 0, 0.5, 0.25]], "relaxed_in": "r²SCAN", "starting_structure": "a guess, made by putting other elements into another crystal's structure, and relaxing or resizing it with learned potentials"}, "values": {"sites": {"La1": {"Vzz_1e21_V_per_m2": -5.08, "asymmetry": 0.41, "isotope": "139La", "quadrupole_coupling_size_MHz": 25.3, "highest_NQR_line_MHz": 5.33}, "La2": {"Vzz_1e21_V_per_m2": -7.79, "asymmetry": 0.79, "isotope": "139La", "quadrupole_coupling_size_MHz": 38.8, "highest_NQR_line_MHz": 7.76}, "Si1": {"Vzz_1e21_V_per_m2": 1.9, "asymmetry": 0.0}, "Si2": {"Vzz_1e21_V_per_m2": 1.66, "asymmetry": 0.38}, "Sb": {"Vzz_1e21_V_per_m2": 6.17, "asymmetry": 0.0, "Vzz_axis": "along c", "isotope": "121Sb", "quadrupole_coupling_size_MHz": 81.0, "highest_NQR_line_MHz": 24.3}}}, "ground_state": {"method": "r²SCAN", "program": "dft", "energy_above_hull_meV_per_atom": 4, "magnetic_order": "none"}, "notes_on_the_results": {"notes": ["By Löwdin's projections, Sb's p orbital along the axis of Vzz holds 1.27 electrons, and the two across it 1.27 each on average. These counts move charge from anions to cations, so they compare only between sites with like neighbours, and to about 0.03 electron. In our tests an imbalance of under 0.2 electron followed the gradient poorly.", "At La1, La2, Si1 and Si2, a coarser mesh of k-points may change the gradient by up to a quarter, or by 0.04 × 10²¹ V/m² where it is small."]}, "run_times": {"this_property": ["r²SCAN single point with electric field gradients, 2 runs (14 atoms): 22 s (6×6×6 k-mesh) and 38 s (500 k-points) on 16 vCPUs (AMD EPYC).", "r²SCAN single point (14 atoms, 6×6×6 k-mesh): 21 s on 16 vCPUs (AMD EPYC).", "Together these used 22 vCPU-minutes."]}}